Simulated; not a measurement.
{"formula": "SrAgGa3", "space_group": "Cmcm", "property": "electric field gradients and quadrupole couplings", "method": {"name": "r²SCAN", "program": "dft", "known_error": "In our tests on 74 crystals, 83 quadrupole couplings of various elements lay typically 10% from the measured ones, and within 25% four times in five, though small ones can be far off."}, "notes": ["The gradients are for atoms at rest. Vzz is the tensor's principal value of largest size. A coupling is the size of eQVzz/h, for the isotope's tabulated quadrupole moment Q (Stone, IAEA, INDC(NDS)-0833, 2021). A site's number counts its element's sites in the structure's order."], "caution": "Some of these results are doubtful; see the notes after them.", "values": {"sites": {"Sr": {"Vzz_1e21_V_per_m2": 1.52, "asymmetry": 0.89, "isotope": "87Sr", "quadrupole_coupling_size_MHz": 11.2, "highest_NQR_line_MHz": 1.75}, "Ag": {"Vzz_1e21_V_per_m2": 6.28, "asymmetry": 0.3}, "Ga1": {"Vzz_1e21_V_per_m2": -1.22, "asymmetry": 0.85, "Vzz_axis": "along b (towards a neighbouring Ag)", "isotope": "69Ga", "quadrupole_coupling_size_MHz": 5.05, "highest_NQR_line_MHz": 2.81}, "Ga2": {"Vzz_1e21_V_per_m2": 3.53, "asymmetry": 0.86, "Vzz_axis": "at 68° to its shortest bond (to Ga)", "isotope": "69Ga", "quadrupole_coupling_size_MHz": 14.6, "highest_NQR_line_MHz": 8.15}}}, "structure": {"cell": {"a": 6.536, "b": 10.774, "c": 6.046}, "sites": [["Sr", "4c", 0, 0.2341, 0.25], ["Ag", "4c", 0, 0.8936, 0.25], ["Ga", "4c", 0, 0.6511, 0.25], ["Ga", "8e", 0.2876, 0, 0]], "relaxed_in": "r²SCAN", "starting_structure": "a calculated one, made by putting other elements into a structure from the Materials Project or the Crystallography Open Database and relaxing it with the learned potential PET-OMat"}, "ground_state": {"method": "r²SCAN", "program": "dft", "energy_above_hull_meV_per_atom": 0, "magnetic_order": "none"}, "notes_on_the_results": {"notes": ["By Löwdin's projections, Ga1's p orbital along the axis of Vzz holds 0.81 electrons, and the two across it 0.74 each on average; Ga2's p orbital along the axis of Vzz holds 0.68 electrons, and the two across it 0.74 each on average. These counts move charge from anions to cations, so they compare only between sites with like neighbours, and to about 0.03 electron. In our tests an imbalance of under 0.2 electron followed the gradient poorly.", "At Sr and Ag, a coarser mesh of k-points may change the gradient by up to a quarter, or by 0.04 × 10²¹ V/m² where it is small.", "Where the asymmetry is near 1, Vzz's sign and axis say little."]}, "run_times": {"this_property": ["r²SCAN single point with electric field gradients, 2 runs (10 atoms): 17 s (900 k-points) and 28 s (1,944 k-points) on 16 vCPUs (AMD EPYC).", "r²SCAN single point (10 atoms, 384 k-points): 41 s on 4 vCPUs (AMD EPYC).", "Together these used 15 vCPU-minutes."]}}